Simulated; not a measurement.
{"material": "P-3m1 Sb₂Te(0001) on Pm-3m RuAl(110)", "family": "joints between two conductors", "design": {"substrate": "RuAl", "film": "Sb2Te", "fit": 1}, "method": "One abrupt interface between two stoichiometric slabs in vacuum, at 0 K, with the film strained to the substrate. Indices are on the axes of each space group's standard setting. Each crystal was relaxed beforehand in r²SCAN+rVV10 in VASP. The learned potential PET-MAD ranked its faces and endings, and with D3 chose the arrangement, and but for magnetic metals and some other magnets set the film's thinning and inner displacements and each slab's far face, which DFT holds as they are. r²SCAN+rVV10 in our DFT code (PAW, 480 eV, dipole correction) relaxed up to 6 Å on each side of the interface, and the same atoms of each slab alone, for up to three pairs of endings. The values are those of the pair with the highest work of separation less the cost of its two cuts, which is the potential's less what the bare slabs gain in DFT.", "check_against_measurements": {"summary": "The works were compared with published values for 30 pairs. The 6 pairs of solid elements, whose values rest on estimated surface energies, were 0.27 J/m² off (root mean square), but the 24 of a metal on a carbide, nitride or boride, mostly measured as liquid drops and then raised by 28% (the median by which the solid metals' calculated surface energies exceed their liquids' measured surface tensions), were 1.3 J/m² too high on average, and their differences hardly beat predicting none (1.15 against 1.26 J/m²). The work functions of 41 faces, nearly all of elements, were 0.31 eV off, and 0.11 eV too low on average. Works between other compounds, and the distance, are unchecked. About a fifth of the library was added after this comparison: most of its magnets, ordered alloys and semimetals, every crystal of over 24 atoms, and those with Pr, Nd or a noble gas.", "properties": {"work of separation": {"bar": "missed, with an error in a change of 1.18 J/m², against a bar of 0.45 and 1.44 for predicting no change", "least_change_taken_as_resolved": "1.45 J/m²"}, "contact potential": {"bar": "missed, with an error in a change of 0.41 eV, against a bar of 0.30 and 0.82 for predicting no change", "least_change_taken_as_resolved": "0.45 eV"}}}, "warnings": ["Nothing tests how far the two crystals would react in time, or whether this interface could be grown. Other faces, endings or oxygen contents can give very different values."], "caution": "Some of these results are doubtful; see the notes after them.", "substrate": {"formula": "RuAl", "space_group": "Pm-3m", "lattice_lengths_A": [2.979, 2.979, 2.979], "face": "(110)", "cells_in_the_ending": 1, "outer_planes_before_relaxing": "RuAl, RuAl at 2.1 Å", "on_the_relaxed_bare_face": "each element's outermost atom lies at a depth of 0.0 Å for Ru and 0.0 Å for Al", "bare_work_function_eV": 4.83}, "film": {"formula": "Sb2Te", "space_group": "P-3m1", "lattice_lengths_A": [4.316, 4.316, 17.768], "face": "(0001)", "cells_in_the_ending": 1, "outer_planes_before_relaxing": "Sb, Sb at 1.5 Å", "on_the_relaxed_bare_face": "each element's outermost atom lies at a depth of 0.0 Å for Sb and 8.1 Å for Te", "note": "The lattice lengths are the unstrained crystal's, and the bare levels the strained film's.", "bare_work_function_eV": 4.18}, "fit": "4 cells of Sb₂Te(0001) on 5 of RuAl(110), with [11-20] along [1-10], in 62.7 Å² and 96 atoms; the film is strained by −0.4% and −2.4% in the plane and +2.4% along its normal", "values": {"work_of_separation_J_per_m2": 1.75, "shortest_distance_across_A": 2.57, "contact_potential_eV": -0.65}, "standard_errors": {"contact_potential_eV": 0.1}, "definitions": {"work_of_separation_J_per_m2": "The energy to part the interface into two relaxed slabs, with the film still strained.", "shortest_distance_across_A": "The shortest distance between an atom of the substrate and one of the film.", "contact_potential_eV": "The film's work function less the substrate's, on the bare faces that join.", "standard_errors": "Rough allowances for tied endings, a field in a slab, charge in r²SCAN's bands or a semimetal's gap on the k-mesh. They aren't statistical, and leave out the method's own error."}, "search": ["the learned potential PET-MAD, with D3's dispersion, relaxed 32 placings of 2 pairs of endings, and has a work of separation of 1.88 J/m² for this one", "RuAl ends, before relaxing and in one cell of its face, in RuAl, RuAl at 2.1 Å", "Sb₂Te ends, before relaxing and in one cell of its face, in Sb, Sb at 1.5 Å"], "other_endings": ["in the same DFT with Sb₂Te ending in Te, Sb at 1.7 Å, which ranks 0.30 J/m² behind: contact potential −0.61 eV and work of separation 1.45 J/m², with a bare work function of 4.22 eV for Sb₂Te and Te–Ru nearest across (its joined cell's furthest atom, of Te, moved 0.67 Å)"], "bonding": "shortest distance across 2.57 Å (Sb–Ru, the film's atom first); contacts within 1.17 times their covalent radii and 0.7 Å of both atoms' shortest: Sb–Ru 9.6 per nm² at 2.57–2.74 Å, Sb–Al 3.2 per nm² at 2.87–2.90 Å", "structure": {"cell_A": [[0.0, 4.212, 0.0], [-14.893, 0.0, 0.0], [0.0, 0.0, 43.2]], "symbols": "Ru Al Ru Al Ru Al Ru Al Ru Al Ru Al Ru Al Ru Al Ru Al Ru Al Ru Al Ru Al Ru Al Ru Al Ru Al Ru Al Ru Al Ru Al Ru Al Ru Al Ru Al Ru Al Ru Al Ru Al Ru Al Ru Al Ru Al Ru Al Ru Al Ru Al Te Sb Te Sb Te Sb Sb Sb Sb Te Sb Te Sb Te Sb Sb Sb Sb Te Sb Te Sb Te Sb Sb Sb Sb Te Sb Te Sb Te Sb Sb Sb Sb", "substrate_atoms": 60, "positions_from_the_learned_potential_A": [[-11.91, 2.1, 7.48], [-10.42, 4.21, 7.51], [-11.91, 4.21, 9.58], [-10.42, 2.1, 9.55], [-11.91, 2.1, 11.65], [-10.42, 4.21, 11.67], [-11.92, 4.21, 13.78], [-10.43, 2.11, 13.74], [-11.92, 2.1, 15.85], [-10.43, 0.01, 15.88], [-11.91, 4.21, 18.16], [-10.43, 2.17, 17.83], [-8.93, 2.1, 7.48], [-7.44, 4.21, 7.51], [-8.93, 4.21, 9.58], [-7.44, 2.1, 9.55], [-8.93, 2.1, 11.65], [-7.45, 4.21, 11.67], [-8.94, 4.21, 13.76], [-7.44, 2.11, 13.74], [-8.93, 2.11, 15.83], [-7.44, 4.21, 15.84], [-8.94, 0.04, 17.98], [-7.45, 2.09, 17.86], [-5.95, 2.1, 7.48], [-4.46, 4.21, 7.51], [-5.96, 4.21, 9.58], [-4.47, 2.1, 9.55], [-5.96, 2.1, 11.65], [-4.47, 4.21, 11.67], [-5.95, 4.21, 13.76], [-4.47, 2.11, 13.74], [-5.95, 2.09, 15.84], [-4.47, 4.21, 15.86], [-5.98, 4.17, 18.0], [-4.47, 2.11, 17.89], [-2.98, 2.1, 7.48], [-1.49, 4.21, 7.51], [-2.98, 4.21, 9.58], [-1.49, 2.1, 9.55], [-2.98, 2.1, 11.65], [-1.49, 4.21, 11.67], [-2.98, 0.0, 13.76], [-1.49, 2.11, 13.74], [-2.98, 2.12, 15.84], [-1.5, 0.0, 15.85], [-2.97, 0.04, 17.99], [-1.48, 2.12, 17.87], [-14.89, 2.1, 7.48], [-13.4, 4.21, 7.51], [-14.89, 4.21, 9.58], [-13.4, 2.1, 9.55], [-14.89, 2.1, 11.65], [-13.4, 4.21, 11.67], [-14.89, 4.21, 13.76], [-13.4, 2.11, 13.75], [-0.0, 2.09, 15.83], [-13.4, 4.2, 15.89], [-14.89, 4.18, 17.98], [-13.4, 2.05, 17.84], [-14.86, 1.11, 35.72], [-1.22, 3.22, 34.02], [-2.49, 1.11, 32.03], [-0.03, 1.11, 30.08], [-1.28, 3.22, 28.36], [-2.5, 1.11, 25.71], [-0.01, 1.09, 24.12], [-1.33, 3.07, 21.94], [-2.64, 0.91, 20.4], [-11.14, 3.22, 35.72], [-12.39, 1.12, 34.02], [-13.66, 3.22, 32.03], [-11.2, 3.22, 30.08], [-12.45, 1.11, 28.36], [-13.67, 3.22, 25.71], [-11.2, 3.25, 24.15], [-12.57, 1.42, 21.91], [-13.68, 3.62, 20.22], [-7.42, 1.11, 35.72], [-8.67, 3.22, 34.02], [-9.94, 1.11, 32.03], [-7.48, 1.11, 30.08], [-8.73, 3.22, 28.36], [-9.95, 1.11, 25.71], [-7.49, 1.09, 24.15], [-8.86, 2.88, 21.79], [-10.19, 0.63, 20.19], [-3.69, 3.22, 35.72], [-4.94, 1.12, 34.02], [-6.21, 3.22, 32.03], [-3.76, 3.22, 30.08], [-5.01, 1.11, 28.36], [-6.23, 3.22, 25.71], [-3.71, 3.22, 24.12], [-5.05, 1.23, 22.02], [-6.3, 3.35, 20.42]], "relaxed_positions_A": [[-11.91, 2.1, 7.48], [-10.42, 4.21, 7.51], [-11.91, 4.21, 9.58], [-10.42, 2.1, 9.55], [-11.91, 2.1, 11.65], [-10.42, 4.21, 11.67], [-11.91, 4.21, 13.78], [-10.43, 2.1, 13.76], [-11.92, 2.1, 15.85], [-10.43, -0.0, 15.9], [-11.91, 4.2, 18.17], [-10.43, 2.15, 17.83], [-8.93, 2.1, 7.48], [-7.44, 4.21, 7.51], [-8.93, 4.21, 9.58], [-7.44, 2.1, 9.55], [-8.93, 2.1, 11.65], [-7.45, 4.21, 11.67], [-8.94, 4.21, 13.77], [-7.44, 2.1, 13.76], [-8.93, 2.1, 15.84], [-7.44, 4.2, 15.85], [-8.93, 0.03, 18.01], [-7.44, 2.08, 17.85], [-5.95, 2.1, 7.48], [-4.46, 4.21, 7.51], [-5.96, 4.21, 9.58], [-4.47, 2.1, 9.55], [-5.96, 2.1, 11.65], [-4.47, 4.21, 11.67], [-5.95, 4.21, 13.76], [-4.46, 2.1, 13.75], [-5.94, 2.09, 15.84], [-4.47, 4.22, 15.88], [-6.0, 4.18, 18.0], [-4.46, 2.11, 17.91], [-2.98, 2.1, 7.48], [-1.49, 4.21, 7.51], [-2.98, 4.21, 9.58], [-1.49, 2.1, 9.55], [-2.98, 2.1, 11.65], [-1.49, 4.21, 11.67], [-2.98, 0.0, 13.76], [-1.49, 2.11, 13.75], [-2.98, 2.12, 15.85], [-1.49, 0.01, 15.86], [-2.97, 0.04, 18.0], [-1.48, 2.13, 17.88], [-14.89, 2.1, 7.48], [-13.4, 4.21, 7.51], [-14.89, 4.21, 9.58], [-13.4, 2.1, 9.55], [-14.89, 2.1, 11.65], [-13.4, 4.21, 11.67], [-14.89, 4.21, 13.76], [-13.4, 2.1, 13.75], [-0.0, 2.1, 15.83], [-13.4, 4.21, 15.9], [-14.89, 4.2, 17.99], [-13.41, 2.06, 17.84], [-14.8, 1.1, 35.89], [-1.16, 3.22, 34.19], [-2.43, 1.1, 32.19], [0.03, 1.11, 30.24], [-1.22, 3.21, 28.52], [-2.44, 1.1, 25.87], [0.04, 1.1, 24.28], [-1.32, 2.93, 21.96], [-2.66, 0.78, 20.45], [-11.08, 3.21, 35.89], [-12.33, 1.11, 34.19], [-13.6, 3.21, 32.19], [-11.14, 3.21, 30.24], [-12.39, 1.1, 28.52], [-13.61, 3.21, 25.87], [-11.14, 3.22, 24.31], [-12.64, 1.51, 21.99], [-13.66, 3.7, 20.21], [-7.35, 1.1, 35.89], [-8.6, 3.22, 34.19], [-9.87, 1.1, 32.19], [-7.42, 1.11, 30.24], [-8.67, 3.21, 28.52], [-9.89, 1.1, 25.87], [-7.42, 1.11, 24.31], [-8.89, 2.81, 21.79], [-10.28, 0.56, 20.22], [-3.63, 3.21, 35.89], [-4.88, 1.11, 34.19], [-6.15, 3.21, 32.19], [-3.69, 3.21, 30.24], [-4.94, 1.1, 28.52], [-6.16, 3.21, 25.87], [-3.65, 3.19, 24.26], [-5.08, 1.35, 22.01], [-6.39, 3.49, 20.44]], "largest_force_eV_per_A": 0.04}, "notes_on_the_results": {"warnings": ["Sb₂Te has few states at its Fermi level, which its faces, strain or doping can therefore move, and it's calculated without spin–orbit coupling. On this k-mesh its slab shows a gap of 0.20 eV, within which that level is unsure, and the standard errors allow half of it."]}, "run_times": ["structure search with the learned potential PET-MAD and D3 (96 atoms): 173 s on 16 vCPUs (AMD EPYC).", "r²SCAN+rVV10 relaxation of a slab in our DFT code, 5 runs (36 to 96 atoms): 38 to 298 s each on 16 vCPUs (AMD EPYC, Intel Xeon).", "r²SCAN+rVV10 single point of a slab in our DFT code, 2 runs (96 atoms): 256 to 437 s each on 60 vCPUs (AMD EPYC, Intel Xeon).", "r²SCAN+rVV10 single point of a slab in our DFT code, 3 runs (36 to 60 atoms): 98 to 152 s each on 16 vCPUs (AMD EPYC, Intel Xeon)."]}